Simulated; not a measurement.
{"material": "amorphous Ga₂O₃", "defect": "Al in place of Ga", "method": "These results are calculated by density functional theory, in the hybrid HSE06 unless a key names another functional. The film is modelled by 6 periodic cells, with no surface, which were chosen from 8 for a low energy and a wide gap. First the learned potential PET-MAD-S 1.6 quenched them from the melt at about 50 K/ps, with springs to keep hot anions from pairing. r²SCAN then aged each by keeping whichever of over 100 local disturbances lowered it, and r²SCAN+rVV10 relaxed it to zero stress. Plain r²SCAN then relaxed its atoms once more. Each site is a random Ga atom of a cell. The film only relaxes about the defect, and isn't melted or annealed with it, so an impurity that was there during growth may be bonded otherwise. Our plane-wave PAW DFT code relaxed each charge at fixed volume and spin, first in r²SCAN (500 eV) from distorted starts and from the neighbouring charges' structures, and then in HSE06 (450 eV) from the best of those, at the k-point (¼, ¼, ¼), with Γ too for the band edges. Spin–orbit coupling and zero-point motion are left out. Charged cells have Kumagai and Oba's correction, and vertical levels that of Gake et al., both in our own code, with the film's dielectric constants from perturbation theory in r²SCAN, at Γ in one to three of its cells.", "known_error": "In our tests, mostly on vacancies, H and main-group guests in oxides and nitrides, a site's thermodynamic level in HSE06 moved by 0.05 eV in VASP at the same structures (root mean square), by 0.2 in a cell four times as large, and by 0.2 with 60% more starts, which moved a mean of six sites by 0.1. Most hardly moved, and a few by 1 eV or more. Those starts moved HSE06's vertical levels by 0.4 eV, and formation energies in both HSE06 and r²SCAN by 0.2, apart from two sites in Si₃N₄. Where we compared them, HSE06's gaps of such cells lay from about 1.5 eV under measured ones (SiO₂ and AlN) to about 1 over (Nb₂O₅), so whether a level near an edge is in a real film's gap isn't settled.", "check_against_measurements": "In HSE06, eleven vertical levels in amorphous oxides were 0.9 eV from measured absorption, photoemission and detrapping energies (root mean square), which misses our bar of 0.6, though an absorption also has the attraction that these leave out. The error in a change was 1.2 eV, against 2.1 for predicting none. HSE06's thermodynamic levels in two silicate glasses failed against redox potentials in melts: under 80% of pairs were in order, and changes were worse than predicting none. A melt compensates each charge and these cells don't, and the errors follow the defect's charge, by about 1 eV for each unit.", "definitions": "A level is the Fermi level at which two relaxed charges are equal in energy, whatever barrier lies between them. A vertical level keeps the atoms of its first charge, and has no attraction between electron and hole. Each method's edges are its own highest filled and lowest empty levels of the same cell with nothing added. They can be tail states, and they and the film's own traps can lie on the miscoordinated atoms that a fast quench leaves. U is the level at which a charge gains an electron less that at which it loses one. It is given only at sites where every carrier is on or beside the defect, and the spin on the Al changes in both steps with no bond between anions made or broken, so its mean needn't be the difference of the mean levels. A carrier counts as spread if under about half of it lies in a sphere of 15 atoms' volume. So small a cell can't hold a shallow, hydrogen-like state. A state with no unpaired electron is spin-restricted. Each method has its own state of each charge, which is the lowest that it found, except that one with a spread carrier has to be 0.7 eV lower to count, and one with a carrier trapped elsewhere 0.5 eV. Charges that weren't tried can be lower, as the film itself can trap further carriers. A bond is any contact within 0.45 Å of the covalent radii's sum that no third atom bridges at over 80°. Formation energies have the Fermi level at the method's own valence edge, and exchange atoms with fcc Al and α-Ga. They leave out what the glass itself gained, where undoing the defect shows a gain. If the Al held all the change, its formal valence would be the charge plus 3. An atom's spin or share is that in its Voronoi cell.", "charges_tried": ["+1", "0", "−1"], "site": "3 of 6", "place_angstrom": [4.7, 2.98, 5.58], "bonds_of_the_Ga_that_was_there_in_r2scan": "O at 1.78, O at 1.85, O at 1.85, O at 1.85 Å", "the_host_cells_atoms_by_number_of_bonds_in_r2scan": {"Ga": {"4": 22, "5": 18, "6": 2}, "O": {"2": 3, "3": 56, "4": 4}}, "structure_before_relaxing_made_from_the_r2scan_host": {"lattice_angstrom": [[10.806, -0.07, -0.035], [-0.07, 10.583, -0.112], [-0.035, -0.112, 10.745]], "positions_angstrom": {"Ga1": [9.25, 9.66, 7.67], "Ga2": [9.23, 6.94, 7.1], "Ga3": [9.33, 4.71, 9.43], "Ga4": [7.07, 9.95, 10.01], "Ga5": [5.19, 6.93, 9.35], "Ga6": [2.98, 9.05, 2.95], "Ga7": [3.52, 6.32, 3.69], "Ga8": [5.3, 7.41, 1.64], "Ga9": [4.58, 8.32, 5.96], "Ga10": [6.98, 2.64, 0.25], "Ga11": [6.96, 1.22, 7.16], "Ga12": [1.47, 4.55, 2.58], "Ga13": [0.19, 9.32, 2.29], "Ga14": [6.44, 6.15, 4.71], "Ga15": [2.56, 6.43, 0.53], "Ga16": [10.35, 1.29, 6.19], "Ga17": [8.07, 5.56, 0.99], "Ga18": [10.37, 1.89, 3.12], "Ga19": [6.03, 4.12, 8.46], "Ga20": [1.74, 10.31, -0.12], "Ga21": [2.32, 7.9, 8.3], "Ga22": [1.24, 3.4, 8.19], "Ga23": [3.61, 5.46, 6.91], "Ga24": [7.68, 8.98, 5.11], "Ga25": [8.5, 3.92, 6.48], "Ga26": [1.06, 5.81, 5.72], "Ga27": [9.66, 6.29, 3.71], "Ga28": [7.96, 0.65, 2.39], "Ga29": [4.7, 3.48, 2.39], "Ga30": [4.65, 10.1, 8.8], "Ga31": [5.39, 0.29, 4.36], "Ga32": [8.11, 8.37, 2.28], "Ga33": [7.47, 3.68, 3.42], "Ga34": [2.36, 1.11, 4.75], "Ga35": [1.15, 9.05, 5.66], "Ga36": [2.24, 0.47, 7.78], "Ga37": [9.81, 0.41, 0.25], "Ga38": [1.0, 3.13, 0.18], "Ga39": [4.85, 0.37, 1.41], "Ga40": [10.54, 7.56, 10.1], "Ga41": [3.93, 2.06, 10.05], "O42": [7.3, 3.02, 7.6], "O43": [4.03, 2.16, 1.29], "O44": [7.8, 7.31, 4.15], "O45": [8.97, 5.25, 7.72], "O46": [2.43, 10.4, 5.97], "O47": [5.88, 9.41, 5.22], "O48": [7.6, 4.71, 5.08], "O49": [1.52, 7.55, 6.65], "O50": [6.42, -0.01, 8.35], "O51": [4.71, 4.01, 7.12], "O52": [0.65, 1.14, 10.65], "O53": [0.64, 2.98, 2.08], "O54": [6.47, 5.82, 8.82], "O55": [2.88, 5.59, 5.24], "O56": [3.67, 0.01, 10.57], "O57": [6.49, 3.72, 1.75], "O58": [2.41, 3.07, 9.69], "O59": [0.94, 1.73, 7.51], "O60": [1.57, 7.26, 9.98], "O61": [0.52, 1.32, 4.57], "O62": [8.13, 8.39, 6.76], "O63": [10.63, 9.95, 6.46], "O64": [3.3, 4.61, 2.74], "O65": [6.13, 0.89, 2.8], "O66": [9.85, 7.72, 2.46], "O67": [3.65, 0.28, 3.68], "O68": [5.66, 8.67, 9.78], "O69": [8.1, 9.8, 3.56], "O70": [9.49, 6.14, 10.61], "O71": [8.54, 1.73, 0.84], "O72": [4.73, 9.13, 1.98], "O73": [5.32, 6.62, 6.1], "O74": [4.41, 6.54, 0.26], "O75": [7.93, 4.1, 10.45], "O76": [6.15, 0.88, 0.12], "O77": [3.61, 6.48, 8.43], "O78": [10.01, 7.96, 8.4], "O79": [10.68, 3.52, 9.43], "O80": [7.88, 9.71, 0.99], "O81": [1.64, 4.89, 7.27], "O82": [8.57, 0.55, 6.6], "O83": [5.33, 6.34, 3.2], "O84": [2.98, 2.71, 5.21], "O85": [10.66, 9.24, 0.26], "O86": [1.43, 5.0, 0.78], "O87": [1.9, 9.82, 1.63], "O88": [10.09, 0.29, 2.22], "O89": [3.86, 1.15, 8.33], "O90": [1.13, 9.03, 3.87], "O91": [0.55, 5.44, 3.86], "O92": [7.11, 7.12, 1.27], "O93": [5.56, 3.56, 4.05], "O94": [5.72, 1.45, 5.79], "O95": [3.53, 8.1, 4.49], "O96": [8.68, 5.05, 2.66], "O97": [2.68, 7.2, 2.23], "O98": [8.57, 2.17, 3.53], "O99": [9.99, 3.09, 6.06], "O100": [3.92, 8.87, 7.59], "O101": [8.78, 10.36, 9.31], "O102": [1.69, 9.66, 8.81], "O103": [5.48, 3.07, 9.85], "O104": [10.1, 6.5, 5.55], "Al105": [4.7, 2.98, 5.58]}}, "gap_in_hse06_ev": 3.79, "gap_in_r2scan_ev": 2.62, "levels": [{"charges": "+1/0", "above_valence_edge_in_hse06_ev": 0.52, "below_conduction_edge_in_hse06_ev": 3.27, "above_valence_edge_in_r2scan_ev": -0.17, "notes_on_hse06": ["Here the spin changes on the atoms beside the Al, and hardly on the Al itself."]}, {"charges": "0/−1", "above_valence_edge_in_hse06_ev": null, "below_conduction_edge_in_hse06_ev": null, "notes_on_hse06": ["Here there is no value, as a carrier is spread over the cell at charge −1."]}], "vertical_levels": [{"from_charge": "+1", "to_charge": "0", "above_valence_edge_in_hse06_ev": 2.55, "below_conduction_edge_in_hse06_ev": 1.24}], "states_in_hse06": [{"charge": "+1", "unpaired_electrons": 1, "carriers": "on or beside the defect", "lowest_of_the_charges_tried_at_fermi_levels": "below 0.52 eV", "formation_energy_in_r2scan_ev": -2.86, "correction_included_in_hse06_ev": 0.08, "bonds_of_the_added_Al": "O at 1.72, O at 1.74, O at 1.74, O at 1.75 Å", "atoms_with_most_spin": [{"atom": "O93", "spin": 0.55, "from_the_added_atom_angstrom": 1.7, "bonds": "Al at 1.75, Ga at 1.85 Å"}, {"atom": "O84", "spin": 0.43, "from_the_added_atom_angstrom": 1.7, "bonds": "Al at 1.72, Ga at 1.82 Å"}], "other_minima": [{"uncorrected_energy_over_this_in_hse06_ev": -0.25, "unpaired_electrons": 1, "carriers": "some trapped elsewhere in the film"}, {"uncorrected_energy_over_this_in_hse06_ev": 0.15, "unpaired_electrons": 1}], "unpaired_electrons_tried_in_either_method": [1], "starts": {"HSE06": 4, "r²SCAN": 9}, "largest_force_ev_per_angstrom": 0.036, "relaxed_positions_of_atoms_that_moved_over_0.15_angstrom": {"Ga17": [8.17, 5.67, 0.96], "Ga33": [7.77, 3.68, 3.3], "O48": [7.36, 4.48, 4.97], "O57": [6.44, 3.59, 1.99], "O84": [3.03, 2.61, 5.39], "O93": [4.94, 3.38, 4.28], "Al105": [4.66, 2.82, 5.91]}}, {"charge": "0", "unpaired_electrons": 0, "lowest_of_the_charges_tried_at_fermi_levels": "above 0.52 eV", "formation_energy_in_r2scan_ev": -3.03, "bonds_of_the_added_Al": "O at 1.70, O at 1.77, O at 1.77, O at 1.78 Å", "unpaired_electrons_tried_in_either_method": [0], "starts": {"HSE06": 1, "r²SCAN": 8}, "largest_force_ev_per_angstrom": 0.02, "relaxed_positions_of_atoms_that_moved_over_0.15_angstrom": {"Ga24": [7.74, 9.16, 5.19], "O82": [8.47, 0.4, 6.46]}}, {"charge": "−1", "unpaired_electrons": 1, "carriers": "some spread over the cell", "bonds_of_the_added_Al": "O at 1.70, O at 1.77, O at 1.77, O at 1.77 Å", "atoms_with_most_spin": [{"atom": "Ga14", "spin": 0.02, "from_the_added_atom_angstrom": 3.8, "bonds": "O at 1.84, O at 1.86, O at 1.88, O at 1.90 Å"}], "unpaired_electrons_tried_in_either_method": [1], "starts": {"HSE06": 2, "r²SCAN": 11}, "largest_force_ev_per_angstrom": 0.018, "relaxed_positions_of_atoms_that_moved_over_0.15_angstrom": {"Ga24": [7.75, 9.18, 5.19], "O82": [8.46, 0.39, 6.44]}}]}